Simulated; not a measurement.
{"formula": "AgTaO3", "space_group": "R-3c", "property": "relaxed structure and ground state", "method": {"name": "rev-vdW-DF2", "program": "VASP 6.6.1", "in_general": "The crystal is relaxed with density functional theory in VASP, a plane-wave PAW code, using rev-vdW-DF2, a nonlocal van der Waals functional, with spin. DFT starts from a learned potential's guess (PET-MAD or PET-OMat) where that lies near the starting structure, and from the starting structure too where the guess goes far. A few collinear magnetic orders are tried wherever a moment survives, and the relaxation keeps the starting symmetry unless such an order lowers it. All this is at 0 K, for perfectly ordered crystals, without zero-point energy, spin–orbit coupling or a Hubbard U. VASP gives the energies, forces and stresses, and our own optimiser moves the atoms and the cell, with the stress corrected for the finite cutoff."}, "values": {"volume_Å3_per_atom": 12.21, "density_g_per_cm3": 9.16, "formation_energy_eV_per_atom": -2.127, "band_gap_eV": 1.87, "least_direct_gap_eV": 1.96, "magnetic_order": "none"}, "structure": {"cell": {"a": 5.525, "c": 13.849}, "sites": [["Ag", "6a", 0, 0, 0.25], ["Ta", "6b", 0, 0, 0], ["O", "18e", 0.4366, 0, 0.25]], "relaxed_in": "rev-vdW-DF2", "starting_structure": "a measured one from the Crystallography Open Database", "before_relaxation": {"space_group": "R3c", "cell": {"a": 5.528, "c": 13.716}, "sites": [["Ag", "6a", 0, 0, 0], ["Ta", "6a", 0, 0, 0.2492], ["O", "18b", 0.0097, 0.4499, 0.4982]]}}, "measured": ["Measured at an unlisted temperature, in space group R3c: a = 5.528 Å and c = 13.716 Å (Zeitschrift für Kristallographie 177, 53, 1986; COD 8103400). The relaxed volume is 0.9% larger. The relaxed crystal is more symmetric than the measured one: its cell's shape differs by strains of up to 0.7%, and its atoms are displaced by up to 0.07 Å."], "notes_on_the_results": {"notes": ["Relaxed AgTaO₃: space group R-3c, 10 atoms in the primitive cell, 12.21 Å³ per atom, 9.16 g/cm³", "The crystal began in space group R3c with 10 atoms in the primitive cell, and ended within 0.03 Å of this higher symmetry.", "Neighbours: Ag has 9 O (3 at 2.41 and 6 at 2.83 Å) [3 more O at 3.11 Å]. Ta has 6 O at 2.00 Å [TaO₆ octahedron]. O has 2 Ta at 2.00 Å (160° apart) and 3 Ag (1 at 2.41 and 2 at 2.83 Å). The shortest Ag–Ta distance is 3.39 Å, Ag–Ag 3.94 Å and Ta–Ta 3.94 Å.", "Formation energy: −2.127 eV per atom, from fcc Ag (space group Fm-3m), bcc Ta (space group Im-3m) and O₂ molecules.", "Magnetism: no moments survive from a start with parallel spins.", "Band gap (rev-vdW-DF2): 1.87 eV, indirect, from a point near k = (0.5, 0, 0.05) to the zone-boundary point k = (0, 0.5, 1). The least direct gap is 1.96 eV, at the zone-boundary point k = (0, 0.5, 1). Here k is in the reciprocal axes of the conventional cell."]}, "run_times": {"this_calculation": ["VASP, rev-vdW-DF2 single point (10 atoms, 50 k-points, spin-polarised, light settings): 1.9 min on 16 vCPUs (AMD EPYC).", "The learned potential PET-OMat, finite-difference Hessian to precondition DFT's relaxation, 2 runs (10 atoms): 7 to 11 s each on 4 vCPUs (AMD EPYC).", "VASP, rev-vdW-DF2 relaxation, 2 runs (10 atoms): 2.9 min (196 k-points, 3 steps) and 3.1 min (50 k-points, 6 steps) on 16 vCPUs (AMD EPYC).", "VASP, rev-vdW-DF2 single point with band energies (10 atoms, 4×4×4 k-mesh, bands at 80 k-points): 3.5 min on 16 vCPUs (AMD EPYC).", "Together these used 3.1 vCPU-hours."]}}